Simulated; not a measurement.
{"property": "binding energies and charge levels of a defect pair", "host": "crystalline InGaZnO₄, with Ga and Zn ordered in rows", "formula": "InGaZnO4", "space_group": "P2/m", "defect": "Hf on a site of In next to Sn on a site of Ga", "symbol": "Hf_In–Sn_Ga", "method": "The defects' values and the gaps are calculated by DFT, and not measured. The main ones are the hybrid HSE06's, with PBE0's and r²SCAN's beside them where those were obtained. The program is the DFT code, a plane-wave PAW code, at 420 eV, with one mean-value k-point in each supercell. In every functional the cell is held at r²SCAN's lattice, and the host's sites and the distances between them are r²SCAN's. At each charge r²SCAN relaxed many starts in the small cell (sites, bonds made or broken, spins and random moves), and the best of those in the main cell. HSE06 then relaxed the best few at the charges that might be stable, with further starts where a carrier might settle on one atom. PBE0, whose gap is wider, relaxed HSE06's lowest states again. Charged cells have Kumagai and Oba's correction (Phys. Rev. B 89, 195205), by our own code, with the static permittivity. Band edges are the perfect crystal's in the same functional, a hybrid's from a coarse mesh plus r²SCAN's change to a fine one, and they aren't shifted to the measured gap. As a check of the size, r²SCAN's lowest structures were relaxed again in the large cell. There is no spin–orbit coupling, dispersion term or vibrational energy. Each run's spin is collinear and fixed. Open shells with no net spin were tried only on dangling bonds in a covalent crystal, or where some moments had turned over by themselves. Holes on separate anions were mostly tried only with parallel spins, so their net spin is undecided.", "known_error": "Against 60 measured levels of pairs, most of them in Si and none a deep one in an oxide, this method's HSE06 missed by 0.09 eV on average and by at most 0.42, so close levels or spins may be in the wrong order, and 14 of the 60 came out metastable or at or beyond a band's edge. Against 18 measured binding energies HSE06 missed by 0.21 eV on average and by at most 0.74, nearly always binding too strongly. Other functionals' values weren't checked against measurements. Levels in wide-gap oxides and nitrides are probably less sure, since they move with the share of exact exchange. The large cell moved about 95% of r²SCAN's levels and bindings by 0.09 eV or less, though it tends to move a layered host's further. Searching 61 defects again, with three times the random moves, found a lower state in HSE06 for 5 of them, by 0.2 to 0.5 eV, and at 7 of 183 stable charges.", "definitions": "The two parts are nearest neighbours of their kinds of site, and an interstitial lies beside its partner or on an atom beside it. A binding energy is the separate parts' energy less the pair's, so it's positive where they attract. At a fixed charge the parts share it in the cheapest way that their counted states allow, which may leave a hole (h⁺) or an electron (e⁻) to the crystal. At a given Fermi level each has its own stable charge, and electrons come and go at that level. A neutral defect is the lowest of its neutral state and its charged ones with their carriers given to the crystal, at the band's edge or self-trapped. Each charge has the lowest sites, shape and spin that were found for it, so a level may join states on unlike sites. Levels are thermodynamic. Stable charges, structures and unlabelled values are HSE06's. A level at or just beyond an edge is of a localised state, and may lie inside the real gap, above all where HSE06's is too narrow. Another functional's values are for the same charges, from its own valence band, and may lie outside its own gap. They're left out where no such state was obtained in it, or its lowest isn't counted. A state isn't counted if a carrier has over 30% of its weight spread on the far half of the atoms, so shallow, hydrogen-like levels are missing, and such a donor or acceptor shows as charged across the gap. Nor is one in which the host breaks down at an extreme charge, by joining its anions with more holes than the parts bring or by further atoms leaving their sites, though most that have a milder charge's shape do count, as do most pairs with v_O at +2. Such states weren't searched in full. A state's energy is its cell's less the perfect cell's, with its electrons exchanged at the valence band's top and no reservoir for its atoms. Its nearest atoms are in Å from its middle. An atom's moment is the spin in its share of the cell, which can be a neighbour's dangling bond's. A small v is a vacancy.", "notes_with_values_in_HSE06_unless_they_name_another_method": ["Some of these results are doubtful; see the notes after them."], "band_gap_eV": {"HSE06": 2.98, "PBE0": 3.68, "r2SCAN": 1.78}, "binding_energies": {"at_fixed_charge": [{"reaction": "Hf_In(+1) + Sn_Ga(+1) → Hf_In–Sn_Ga(+2)", "binding_eV": {"HSE06": -0.1, "PBE0": -0.1, "r2SCAN": -0.1, "r2SCAN_in_the_large_cell": -0.15}}], "by_fermi_level_in_HSE06": [{"fermi_level": "the valence band's top", "reaction": "Hf_In(+1) + Sn_Ga(+1) → Hf_In–Sn_Ga(+2)", "binding_eV": {"HSE06": -0.1}}, {"fermi_level": "mid-gap", "reaction": "Hf_In(+1) + Sn_Ga(+1) → Hf_In–Sn_Ga(+2)", "binding_eV": {"HSE06": -0.1}}, {"fermi_level": "the conduction band's bottom", "reaction": "Hf_In(+1) + Sn_Ga(+1) → Hf_In–Sn_Ga(+2)", "binding_eV": {"HSE06": -0.1}}], "between_neutral_defects_in_HSE06": {"binding_eV": {"HSE06": -0.1}, "with_their_carriers_in_the_crystal": ["Hf_In–Sn_Ga(+2)", "Hf_In(+1)", "Sn_Ga(+1)"]}}, "stable_charges_in_HSE06": [2], "charge_transition_levels": [], "parts_alone": {"Hf_In": {"stable_charges_in_HSE06": [1], "charge_transition_levels": []}, "Sn_Ga": {"stable_charges_in_HSE06": [1], "charge_transition_levels": []}}, "states": [{"method": "HSE06", "charge": 2, "stable_for_fermi_levels_eV": [0.0, 2.98], "net_spin_μB": 0, "structure": "One Hf lies 0.44 Å from a 6-fold site of In, with 7 O at 2.08 to 2.37 Å. One Sn lies on a 5-fold site of Ga, with 5 O at 1.96 to 2.14 Å. Those two atoms are 3.97 Å apart.", "energy_eV": {"HSE06": -12373.464}, "of_which_Kumagai_Oba_correction_eV": 0.792, "nearest_atoms": ["Hf -0.84 -0.49 -1.73", "Sn 0.84 0.49 1.73", "O -0.83 -0.48 2.07", "O 2.54 -0.51 1.92", "O 0.84 2.46 1.92", "O 0.78 0.46 -0.29", "O 0.93 -1.40 -2.30", "O -0.75 1.51 -2.30", "O -2.56 -1.48 -2.40", "O 0.84 0.49 3.87", "O -2.34 0.41 -0.42", "O -0.82 -2.24 -0.42", "O -0.87 -0.50 -4.03"], "next_state_found": {"method": "HSE06", "higher_by_eV": {"HSE06": 0.21}, "net_spin_μB": 0, "structure": "One Hf lies on a 6-fold site of In, with 6 O at 2.07 to 2.19 Å. One Sn lies on a 5-fold site of Ga, with 5 O at 1.95 to 2.12 Å. Those two atoms are 3.74 Å apart."}}], "search": {"charges_tried": [0, 1, 2], "r2SCAN_relaxations_in_the_small_cell": 198, "r2SCAN_relaxations_in_the_main_cell": 15, "HSE06_relaxations": 3}, "host_crystal": {"lattice": "relaxed in r²SCAN", "primitive_cell_Å": ["6.6339 0.0247 0.0277", "-1.6478 2.8541 0.0000", "1.6985 0.9806 8.6079"], "atoms_Å": ["Ga 1.6543 2.8578 0.0470", "In 1.6927 2.8800 5.5759", "Ga 0.0327 1.9216 2.4968", "O 1.6350 2.8467 2.2002", "O 0.0520 1.9327 0.3436", "O 6.6606 1.9428 4.4664", "O 5.0066 0.9878 6.7130", "Zn 1.6929 0.9774 8.5639", "In 5.0097 2.8923 5.5897", "Zn 3.3403 1.9285 2.5878", "O 5.0529 2.9173 2.3209", "O 3.2680 1.8868 0.2505", "O 3.3670 1.9440 4.5695", "O 1.6662 0.9620 6.5822"], "static_permittivity_in_r2SCAN_xx_yy_zz": [9.2, 9.1, 17.2], "supercells": {"small": {"atoms": 84, "nearest_image_Å": 9.9}, "main": {"atoms": 168, "nearest_image_Å": 13.2, "matrix": [[-2, -3, 1], [0, 3, -1], [-1, -3, -1]], "k_point": [0.147, 0.187, -0.292]}, "large": {"atoms": 336, "nearest_image_Å": 17.3}}}, "notes_on_the_results": {"notes_with_values_in_HSE06_unless_they_name_another_method": ["Hf_In–Sn_Ga(+2) is metastable: in r²SCAN the same atoms are 0.11 eV lower as another defect, which isn't counted and wasn't itself searched. There: One Hf lies on a 5-fold site of Ga, with 5 O at 1.93 to 2.16 Å. One Sn lies on a 6-fold site of In, with 6 O at 2.06 to 2.13 Å. Those two atoms are 3.69 Å apart."]}, "run_times": ["search of many r²SCAN relaxations, four at a time, in the small cell, 7 runs (84 atoms): 552 to 1,718 s each on 16 vCPUs (AMD EPYC, Intel Xeon).", "r²SCAN relaxation, in the main cell, 19 runs: 77 to 184 s each on 8 vCPUs (AMD EPYC, Intel Xeon).", "HSE06 band edges, in the primitive cell (14 atoms): 20 s on 32 vCPUs (AMD EPYC).", "r²SCAN band edges, in the primitive cell, 2 runs (14 atoms): 8 to 75 s each on 32 vCPUs (AMD EPYC).", "HSE06 relaxation, in the main cell, 4 runs: 7 to 8 s each on one H100.", "r²SCAN relaxation, in the large cell: 64 s on 32 vCPUs (AMD EPYC).", "r²SCAN relaxation, in the large cell: 8 s on one H100.", "PBE0 relaxation, in the main cell, 2 runs: 7 s each on one H100.", "PBE0 band edges, in the primitive cell (14 atoms): 19 s on 32 vCPUs (AMD EPYC)."]}